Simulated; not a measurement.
{"material": "ZnO with Mg on 33.3% of the cation sites, as a (0001) film at +3% biaxial strain", "series": ["ZnO with n Mg on cation sites, in a cell of 48 formula units, as a film at +3% strain: the number n changes", "ZnO with 16 Mg on cation sites, in a cell of 48 formula units, as a film: the strain changes"], "method": "Plane-wave PAW DFT in our DFT code, with static nuclei, in a neutral periodic cell of 48 formula units, Zn32Mg16O48. Structures were searched with the learned potential PET-MAD, which also proposed the steps, and relaxed on r²SCAN+rVV10's forces at the k-point (¼, ¼, ¼). Values in r²SCAN, PBEsol and LDA are each relaxed again in that functional, on its own lattice, and HSE06's are single points on the r²SCAN+rVV10 structures. Energies, gaps and charges are taken on four k-points that include Γ, after a search for lower electronic states, which also tries spin in the main method, and in the others if the gap is narrow. A gap is between the last filled and the first empty level there, a defect's included. The smooth cutoff is centred at 570 eV, or 510 eV in HSE06. The film is a bulk cell with no surfaces, whose plane is held at this strain from the same composition's stress-free wurtzite phase (positive is tensile). Its height is free. The cations are in one fixed quasi-random arrangement. Coordinations are Hoppe's effective ones, with their weighted bond lengths. The dopants' and vacancies' sites aren't searched again in the reversed state, so it can differ in energy. Uniform reversal is a climbing elastic band on which the columns of atoms along c are held in step. The atoms are otherwise free. A barrier is its top over the starting state. That top wasn't tested for a second unstable direction, so a lower way may lie beside it. The polarisation is half the charge that a reversal moves along c, by Berry phases. Those phases, and the images' and the reversed state's energies, are at (¼, ¼, ¼). The steepest slope is the field along c at which the band's own path would run downhill throughout. Nothing is relaxed in a field, so it only estimates the intrinsic coercive field. Real films switch by nuclei and moving walls, at lower fields. The free path holds no atoms, and its barrier depends on the cell's size. It was searched with PET-MAD, on which its way between the saddles rests. The other methods have only the saddle that is highest in the main one.", "known_errors": ["The checks against measurements give mean differences, for r²SCAN+rVV10 unless another method is named. Our marks were set beforehand. A value's is in brackets, and changes between compositions or stresses have to be within 50% of their size, with 80% going the right way.", "The polarisation, against the remanent one of AlScN, AlBN, AlYN, AlGdN, GaScN and ZnMgO films: 7% off on 15 values (mark 10%); the changes are 37% off; 6 of 6 go the right way. This met our marks.", "The steepest slope of a uniform reversal's energy against its polarisation, in stress-free cells, against alloy films' coercive fields: 4.0 times as large on 9 values (mark 50%). This missed our marks. In clamped AlScN it's 6 times. Films switch by nuclei and moving walls.", "That slope's relative changes, against those of coercive fields: the changes are 39% off; 12 of 14 go the right way. This met our marks.", "Barriers have no measured values. Other dopants weren't checked, nor the effects of vacancies.", "VASP's r²SCAN+rVV10 differs by 1% on 6 barriers (of 228 meV per formula unit on average).", "In undoped crystals, on 24 barriers (of 409 meV per formula unit on average), the differences from the RPA are 3% for r²SCAN+rVV10, 4% for r²SCAN, 8% for PBEsol, 4% for LDA and 2% for HSE06.", "The free path is searched twice, the second time harder, and the lower sound one is kept. ", "Our DFT code warns that the Berry phases' mesh is coarse, but 2×2×4 k-points changed 7 polarisations by 0.2% at most.", "Another quasi-random arrangement of the dopants changed 12 uniform barriers by 4% on average, and 19 meV per formula unit at most."], "starting_state": {"r²SCAN+rVV10": {"a_A": 3.336, "c_A": 4.951, "c_over_a": 1.484, "mean_u": 0.4033, "least_and_most_buckling_of_a_column_A": [0.48, 0.48], "volume_per_cation_site_A3": 23.86, "by_element": {"Zn": {"coordination": 4.0, "bond_A": 1.99, "bader_charge_e": 1.28}, "Mg": {"coordination": 4.0, "bond_A": 1.983, "bader_charge_e": 1.74}, "O": {"coordination": 4.0, "bond_A": 1.988, "bader_charge_e": -1.43}}, "mean_stress_in_the_plane_GPa": 5.2}, "gap_eV": {"r²SCAN+rVV10": 2.05, "HSE06": 3.28}}, "uniform_reversal": {"by the layered hexagonal structure": {"motion": "Each buckled layer flattens, and buckles the other way.", "barrier_meV_per_formula_unit": {"r²SCAN+rVV10": 54.7, "r²SCAN": 62.7, "PBEsol": 64.0, "LDA": 63.2, "HSE06": 91.6}, "polarisation_uC_per_cm2": {"r²SCAN+rVV10": 67.1, "r²SCAN": 67.9, "PBEsol": 68.2, "LDA": 69.4}, "steepest_slope_as_a_field_there_and_back_MV_per_cm": {"r²SCAN+rVV10": [8.7, 8.6], "r²SCAN": [9.8, 9.8], "PBEsol": [9.7, 9.7], "LDA": [9.8, 9.7]}, "reversed_state's_energy_meV_per_formula_unit": {"r²SCAN+rVV10": -0.1, "r²SCAN": -0.1, "PBEsol": -0.1, "LDA": -0.1}, "r²SCAN+rVV10": {"anions'_mean_travel_against_the_cations_A": 0.957, "effective_charge_of_an_anion_over_that_travel_e": -2.09, "images": {"charge_switched_uC_per_cm2": [0.0, 5.8, 12.9, 21.8, 33.3, 48.0, 66.8, 85.1, 100.5, 112.3, 121.2, 128.4, 134.1], "energy_meV_per_formula_unit": [0.0, 3.3, 11.4, 22.8, 36.3, 48.7, 54.9, 49.4, 36.5, 22.8, 11.3, 3.2, -0.1], "largest_force_left_eV_per_A": 0.03}}, "top": {"r²SCAN+rVV10": {"a_A": 3.336, "c_A": 4.492, "c_over_a": 1.346, "mean_u": 0.4996, "least_and_most_buckling_of_a_column_A": [0.0, 0.0], "volume_per_cation_site_A3": 21.64, "by_element": {"Zn": {"coordination": 3.9, "bond_A": 1.969, "bader_charge_e": 1.3}, "Mg": {"coordination": 4.4, "bond_A": 1.981, "bader_charge_e": 1.74}, "O": {"coordination": 4.1, "bond_A": 1.974, "bader_charge_e": -1.45}}, "mean_stress_in_the_plane_GPa": -9.4}, "gap_eV": {"r²SCAN+rVV10": 2.22, "HSE06": 3.5}}}}, "lowest_free_path_found": {"search": "PET-MAD relaxed 10 paths, towards 1 reversed state. The one that was kept, by its r²SCAN+rVV10 top, began as the route by the layered hexagonal structure, taken as a moving front. It has 6 high summits in PET-MAD, of which r²SCAN+rVV10 refined 1.", "barrier_meV_per_formula_unit": {"r²SCAN+rVV10": 44.6, "r²SCAN": 44.0, "PBEsol": 42.4, "LDA": 45.7, "HSE06": 51.0}, "r²SCAN+rVV10": {"barrier_eV_per_cell": 2.14, "barrier_over_the_lowest_uniform_one": 0.82, "columns_at_the_top": {"under a fifth of the way": 6, "on their way": 3, "over four fifths of the way": 15}}, "top": {"r²SCAN+rVV10": {"a_A": 3.336, "c_A": 4.862, "c_over_a": 1.457, "mean_u": 0.5281, "least_and_most_buckling_of_a_column_A": [-0.44, 0.43], "volume_per_cation_site_A3": 23.43, "by_element": {"Zn": {"coordination": 3.9, "bond_A": 1.977, "bader_charge_e": 1.28}, "Mg": {"coordination": 3.9, "bond_A": 1.973, "bader_charge_e": 1.74}, "O": {"coordination": 3.9, "bond_A": 1.976, "bader_charge_e": -1.44}}, "mean_stress_in_the_plane_GPa": 1.2}, "gap_eV": {"r²SCAN+rVV10": 2.12, "HSE06": 3.42}}}, "changes": {"from": "ZnO with Mg on 33.3% of the cation sites, as a (0001) film at 0% biaxial strain", "the barrier to uniform reversal by the layered hexagonal structure, in meV per formula unit": {"r²SCAN+rVV10": -146.4, "r²SCAN": -141.4, "PBEsol": -134.7, "LDA": -148.0, "HSE06": -145.5, "methods_agree_on_the_sign": "yes"}, "the barrier on the lowest free path found, in meV per formula unit": {"r²SCAN+rVV10": -15.9, "r²SCAN": -11.8, "PBEsol": -11.1, "LDA": -14.2, "HSE06": -1.3, "methods_agree_on_the_sign": "too close to tell"}, "the polarisation that reverses by the layered hexagonal structure, in μC/cm²": {"r²SCAN+rVV10": -15.4, "r²SCAN": -14.3, "PBEsol": -14.3, "LDA": -15.4, "methods_agree_on_the_sign": "yes"}}, "r²SCAN+rVV10_structure_at_the_top_by_the_layered_hexagonal_structure": {"cell_A": [[10.008, 0.0, 0.0], [0.0, 11.556, 0.0], [0.0, 0.0, 8.983]], "fractional_positions": {"Zn": "0.0003 0.0006 0.9759; 0.1684 0.2499 0.9758; 0.0000 0.1669 0.2262; 0.0004 0.0000 0.4761; 0.1667 0.2507 0.4764; 0.9997 0.1686 0.7257; 0.1681 0.4171 0.7260; 0.9993 0.6653 0.2232; 0.1657 0.9164 0.2264; 0.9996 0.4996 0.4745; 0.9994 0.6656 0.7296; 0.1657 0.9167 0.7257; 0.3331 0.1674 0.2250; 0.5000 0.4174 0.2261; 0.5005 0.2497 0.4778; 0.3343 0.5003 0.9759; 0.5000 0.7502 0.9771; 0.5004 0.9159 0.2247; 0.4995 0.7508 0.4746; 0.5003 0.9156 0.7272; 0.8318 0.2495 0.9768; 0.6666 0.1663 0.2231; 0.6671 0.9988 0.4759; 0.8325 0.2493 0.4745; 0.6657 0.1668 0.7280; 0.8330 0.4170 0.7266; 0.6662 0.5007 0.9772; 0.8343 0.9162 0.2237; 0.6669 0.5000 0.4743; 0.8336 0.7494 0.4755; 0.6670 0.6672 0.7264; 0.8342 0.9171 0.7284", "Mg": "0.1678 0.4164 0.2264; 0.0004 0.4993 0.9783; 0.1644 0.7506 0.9759; 0.1642 0.7507 0.4763; 0.3322 0.9995 0.9752; 0.5001 0.2509 0.9731; 0.3331 0.0003 0.4767; 0.3334 0.1672 0.7268; 0.5013 0.4171 0.7250; 0.3341 0.6666 0.2278; 0.3341 0.4996 0.4761; 0.3335 0.6665 0.7242; 0.6676 0.9996 0.9757; 0.8321 0.4163 0.2251; 0.8348 0.7501 0.9768; 0.6657 0.6670 0.2252", "O": "0.9998 0.0005 0.2274; 0.1676 0.2488 0.2268; 0.0001 0.1668 0.4772; 0.1653 0.4176 0.4648; 0.0002 0.0013 0.7242; 0.1665 0.2520 0.7250; 0.0001 0.1680 0.9742; 0.1695 0.4169 0.9872; 0.9998 0.4993 0.2158; 0.1667 0.7489 0.2267; 0.9987 0.6655 0.4794; 0.1671 0.9165 0.4743; 0.0005 0.4976 0.7368; 0.1669 0.7498 0.7251; 0.0007 0.6660 0.9732; 0.1666 0.9165 0.9774; 0.3336 0.0014 0.2274; 0.4987 0.2512 0.2148; 0.3345 0.1671 0.4859; 0.5012 0.4150 0.4872; 0.3330 0.9994 0.7241; 0.5004 0.2503 0.7356; 0.3336 0.1653 0.9656; 0.4993 0.4185 0.9634; 0.3354 0.5005 0.2376; 0.4985 0.7503 0.2264; 0.3316 0.6678 0.4766; 0.5004 0.9178 0.4763; 0.3326 0.5004 0.7140; 0.5008 0.7484 0.7249; 0.3316 0.6664 0.9749; 0.4988 0.9168 0.9751; 0.6670 0.9992 0.2168; 0.8333 0.2491 0.2285; 0.6651 0.1649 0.4736; 0.8342 0.4170 0.4662; 0.6669 0.0000 0.7345; 0.8319 0.2514 0.7223; 0.6664 0.1665 0.9770; 0.8322 0.4161 0.9851; 0.6648 0.4994 0.2274; 0.8340 0.7498 0.2174; 0.6673 0.6675 0.4650; 0.8328 0.9156 0.4769; 0.6690 0.5018 0.7236; 0.8323 0.7498 0.7346; 0.6667 0.6671 0.9862; 0.8347 0.9169 0.9748"}}, "run_times": ["one route's r²SCAN+rVV10 relaxations and elastic bands in our DFT code, with starts and steps from PET-MAD (96 atoms): 1,138 s on 8 vCPUs (Intel Xeon).", "a search for paths with PET-MAD, and its r²SCAN+rVV10 saddles in our DFT code, 2 runs (96 atoms): 2,317 to 4,347 s each on 16 vCPUs (AMD EPYC 9755, Intel Xeon Platinum 8375C).", "r²SCAN+rVV10 single points in our DFT code, with a search for lower electronic states and Bader charges (96 atoms): 486 s on 16 vCPUs (Intel Xeon).", "the phases, bands and saddle relaxed again in r²SCAN, in our DFT code, with steps from PET-MAD (96 atoms): 609 s on 8 vCPUs (AMD EPYC).", "r²SCAN single points in our DFT code, with a search for lower electronic states (96 atoms): 142 s on 8 vCPUs (Intel Xeon).", "the phases, bands and saddle relaxed again in PBEsol, in our DFT code, with steps from PET-MAD (96 atoms): 329 s on 8 vCPUs (AMD EPYC).", "PBEsol single points in our DFT code, with a search for lower electronic states (96 atoms): 98 s on 8 vCPUs (Intel Xeon).", "the phases, bands and saddle relaxed again in LDA, in our DFT code, with steps from PET-MAD (96 atoms): 595 s on 8 vCPUs (AMD EPYC).", "LDA single points in our DFT code, with a search for lower electronic states (96 atoms): 108 s on 8 vCPUs (Intel Xeon).", "HSE06 single points in our DFT code, with a search for lower electronic states (96 atoms): 781 s on 16 vCPUs (AMD EPYC).", "r²SCAN+rVV10 single points in our DFT code, with a search for lower electronic states and Berry phases (96 atoms): 89 s on 16 vCPUs (AMD EPYC).", "r²SCAN single points in our DFT code, with a search for lower electronic states and Berry phases (96 atoms): 167 s on 8 vCPUs (AMD EPYC).", "PBEsol single points in our DFT code, with a search for lower electronic states and Berry phases (96 atoms): 141 s on 8 vCPUs (AMD EPYC).", "LDA single points in our DFT code, with a search for lower electronic states and Berry phases (96 atoms): 361 s on 8 vCPUs (Intel Xeon)."]}